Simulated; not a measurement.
{"formula": "Hf6NiGa2", "space_group": "P-62m", "property": "relaxed structure and formation energy", "method": {"name": "r²SCAN", "program": "dft", "known_error": "On alloys and other crystals with few anions or none in our tests, it missed measured formation enthalpies by 0.05 eV per atom and volumes by 1.5% on average. Its competing phases and elements may have used one too. Put on one zero, their energies agreed within 0.13 meV per atom in nine of ten, but about one magnetic run in fifty ended in another state."}, "notes": ["A learned potential took the relaxation's first steps, and DFT finished it. No distortion of lower symmetry was looked for, except any that an order of spins or orbitals brings, so the crystal may be unstable against one.", "The values with spin–orbit coupling rest on a further run, with no atom moved. All the others leave it out.", "The hull is built from a list of measured and predicted phases of these elements, in the same method. Most of those were relaxed by a learned potential and then loosely by DFT, which in a few left the potential's cell as it was.", "In our tests the cohesive energies of 22 transition metals missed by 0.4 eV per atom on average, and a compound carries its elements' errors in proportion.", "The states at the Fermi level are averaged over about 0.1 eV.", "A label such as Hf1 counts that element's sites, in the structure's order.", "The formation energy is relative to hcp Hf, ferromagnetic fcc Ni and α-Ga.", "Our list of phases has no other structure of this formula, so none was compared."], "values": {"formation_energy_eV_per_atom": -0.425, "energy_above_hull_meV_per_atom": 0, "cohesive_energy_eV_per_atom": 5.81, "band_gap_eV": 0.0, "states_at_fermi_level_per_eV_per_atom": 0.86, "unenhanced_sommerfeld_coefficient_mJ_per_K2_per_mol_of_atoms": 2.03, "density_g_per_cm3": 12.21, "volume_Å3_per_atom": 19.17, "magnetic_order": "none", "formation_energy_with_spin_orbit_eV_per_atom": -0.429, "band_gap_with_spin_orbit_eV": 0.0, "states_at_fermi_level_with_spin_orbit_per_eV_per_atom": 0.83, "dimensions_of_bonding": 3, "is_polar": false, "nearest_neighbours_Å": {"Hf–Ni": 2.57, "Hf–Ga": 2.89}, "neighbours": {"Hf1": "4 Ga at 2.89 Å, 1 Ni at 3.10 Å and 8 Hf (2 at 3.15, 4 at 3.19 and 2 at 3.34 Å)", "Hf2": "2 Ni at 2.57 Å (81° apart), 2 Ga at 2.94 Å and 10 Hf at 3.15 to 3.38 Å", "Ni": "9 Hf (6 at 2.57 and 3 at 3.10 Å)", "Ga": "9 Hf (6 at 2.89 and 3 at 2.94 Å)"}, "shortest_distances_of_other_pairs_Å": {"Ni–Ni": 3.34, "Ga–Ga": 3.34}, "lowest_mixture_of_other_formulas": [{"formula": "Hf2Ga", "space_group": "I4/mcm", "share_of_atoms": 0.667, "formation_energy_eV_per_atom": -0.466, "structure_is_from": "the Materials Project"}, {"formula": "HfNi", "space_group": "Cmcm", "share_of_atoms": 0.222, "formation_energy_eV_per_atom": -0.5, "structure_is_from": "the Materials Project"}, {"formula": "Hf", "share_of_atoms": 0.111}], "energy_above_that_mixture_meV_per_atom": -3}, "structure": {"cell": {"a": 7.72, "c": 3.343}, "sites": [["Hf", "3f", 0.4018, 0, 0], ["Hf", "3g", 0.7475, 0, 0.5], ["Ni", "1a", 0, 0, 0], ["Ga", "2d", "1/3", "2/3", 0.5]], "relaxed_in": "r²SCAN", "before_relaxation": {"source": "a calculated one from the Open Quantum Materials Database", "space_group": "P-62m", "cell": {"a": 7.753, "c": 3.339}, "sites": [["Hf", "3f", 0.4025, 0, 0], ["Hf", "3g", 0.7462, 0, 0.5], ["Ni", "1a", 0, 0, 0], ["Ga", "2d", "1/3", "2/3", 0.5]]}}, "notes_on_the_results": {"notes": ["The relaxed crystal is itself among the listed phases, one built by analogy with a form of Hf₆NiAl₂.", "No lower state came from starting with parallel or opposed spins."]}, "run_times": {"relaxation_and_ground_state": ["r²SCAN single point, 14 runs (9 atoms): from 14 s (275 k-points, light settings) to 54 s (275 k-points, spin-polarised, light settings) on 4 vCPUs (AMD EPYC), summing to 7.2 min.", "r²SCAN single point, 3 runs (18 atoms, 150 k-points, spin-polarised, light settings): 26 to 61 s each on 16 vCPUs (AMD EPYC), summing to 2.0 min.", "r²SCAN relaxation (9 atoms, 275 k-points, 6 steps): 32 s on 4 vCPUs (AMD EPYC).", "r²SCAN relaxation (9 atoms, 735 k-points, 3 steps): 19 s on 16 vCPUs (AMD EPYC).", "r²SCAN single point with band energies (9 atoms, 300 k-points, bands at 144 k-points): 17 s on 16 vCPUs (AMD EPYC).", "r²SCAN single point with density of states (9 atoms, 144 k-points, 1,152-point k-mesh for the density of states): 28 s on 4 vCPUs (AMD EPYC).", "r²SCAN+SOC single point with density of states (9 atoms, 144 k-points, 1,152-point k-mesh for the density of states): 55 s on 16 vCPUs (AMD EPYC).", "Together these used 89 vCPU-minutes."]}}